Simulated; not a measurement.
{"material": "amorphous SiO₂/largely crystalline HfO₂ with an oxide layer of Tm", "family": "dipole layers between amorphous silica and largely crystalline hafnia", "design": {"dopant": "Tm", "codopant": null, "share": 50}, "added_cations_1e14_per_cm2": {"Tm": 7.26}, "method": "Learned potentials made this structure. NEP89 quenched the two films, and PET-MAD relaxed them, and then, with every mass set to 25 u, melted the middle of the stack at 5000 K, held it at 3200 K for 4.5 ps, cooled it to 1400 K in 9 ps and then to 100 K, and relaxed it. r²SCAN in our DFT code at 500 eV (PAW, Γ point, dipole correction) then relaxed it for up to 12 steps, towards 0.12 eV/Å. Atoms tagged 0 stayed where the potentials put them, and those tagged 2 moved as one body. The undoped stacks' and crystalline oxides' values were calculated beforehand in our DFT code, with the same PAW files. A threshold shift is the vacuum step of a blank, which is the same stack with a layer of HfO₂, less this stack's. The learned potential is poor for open 4f shells, so it melted Lu in place of Tm, and only the DFT relaxation tells the two apart. There Tm is trivalent, with its 4f electrons held in the core, so their levels are left out of the gap.", "check_against_measurements": "This method missed its check: for six elements, differences between mean shifts were 0.32 V off, where 0.25 was allowed and predicting no change gives 0.44. That supports a large change's direction, and not its size. The other quantities are unchecked. No measured shift was compared for Tm.", "limits": "There is no silicon channel, gate metal or fixed charge, and the layer was put at the interface by hand. The potentials have no explicit long-range electrostatics. PET-MAD's energies favour large dipoles more than r²SCAN's do, so it probably exaggerates differences between layers. The slab's free faces can set its gap. The melt's height is fixed by an assumed volume for each oxide, which the added thickness mostly repeats.", "note": "This is one small glass. Its step scatters from glass to glass by 0.6 to 1.2 V, depending on the layer, so only the mean of many is a prediction. A state's shares are as our DFT code divides it among the atoms, and another division would give other shares.", "caution": "Some of these results are doubtful; see the notes after them.", "zero_of_the_shifts": "The blank only adds HfO₂ to HfO₂, which should shift nothing, yet its vacuum step lies 0.26 ± 0.05 V from that of the stack with no layer, for an unknown cause. So the zero of these shifts is unsure by about that much, and those from the blank were mostly more negative than the measured ones.", "threshold_shift_of_all_cells_V": {"mean": -0.266, "standard_error": 0.083, "cells": 126, "mean_from_the_stack_with_no_layer": -0.01}, "r2SCAN": {"vacuum_step_hafnia_less_silica_eV": -1.149, "slab_gap_eV": 4.278, "highest_filled_state_shares": {"Si": 0.04, "O": 0.94, "Hf": 0.0, "Tm": 0.01}, "lowest_empty_state_shares": {"Si": 0.0, "O": 0.4, "Hf": 0.6, "Tm": 0.0}, "threshold_shift_V": -0.223, "largest_force_left_eV_per_angstrom": 0.095, "dopants": {"Tm": {"effective_coordination_number": 5.18, "oxygen_bond_angstrom": 2.205, "share_of_its_oxygens_on_Si": 0.52, "share_of_its_oxygens_on_Hf": 0.48}}, "Si_O_Si_bridges": 40, "oxygens_on_one_Si": 16, "O_O_bonds": 0}, "structure_from_the_learned_potentials": {"cell_angstrom": [10.5, 10.5, 29.0], "elements": "Si Si Si O Si O Si O O O O Si Si Si Si O O Si O Si Si O O Si O Si O O Si O O Si O Si O Si Si O Si Si Si O O O O O O O O Si O O O O Si O O O O O O O O O O O O O O O O O O Hf Hf O O O O O O O O O Hf O O O O O O O O Hf O O O Hf O Hf O O Hf O Hf Hf Hf O O O Hf O O Hf Hf O O Hf O O Hf Hf O O O Hf Hf O O Hf Hf O Hf O O O O Hf Hf O O Hf O O O O Tm O Tm O O Tm O Tm Tm O O O O Tm O Tm Tm O", "tags": "10111100011101110101110110100110100001000111000001010100100100000101011121111211211122212221211122121122112222222211222211212111121121211212122111111111111111111111", "positions_angstrom": [[3.146, 7.572, 12.852], [4.583, 10.281, 6.245], [4.526, 6.15, 10.585], [5.949, 0.15, 12.855], [9.721, 10.144, 14.266], [8.304, 3.827, 10.227], [7.96, 3.932, 8.631], [3.571, 0.845, 5.487], [2.392, 4.998, 7.749], [5.387, 1.041, 15.869], [5.744, 6.885, 9.786], [0.07, 7.892, 12.409], [2.43, 1.911, 6.004], [5.764, 2.516, 15.246], [4.336, 3.175, 10.486], [2.938, 0.71, 9.975], [4.439, 0.126, 7.848], [1.541, 3.318, 11.603], [9.932, 1.533, 7.504], [9.036, 3.072, 11.492], [7.25, 1.104, 13.12], [4.248, 6.633, 12.082], [4.771, 2.489, 9.026], [1.515, 1.633, 14.115], [5.004, 4.621, 10.58], [3.667, 1.329, 8.65], [0.69, 6.5, 9.252], [2.744, 3.464, 5.576], [8.448, 7.494, 6.802], [10.329, 9.415, 12.946], [6.856, 2.348, 14.075], [3.612, 7.319, 6.532], [1.502, 4.583, 12.526], [7.721, 10.218, 6.064], [0.664, 5.128, 5.884], [2.115, 6.365, 8.581], [6.062, 6.389, 8.271], [8.162, 1.747, 11.946], [2.249, 4.91, 6.124], [8.604, 1.15, 8.357], [9.87, 1.815, 5.9], [3.169, 6.408, 9.786], [4.013, 8.955, 12.92], [0.677, 9.285, 9.321], [9.361, 3.34, 5.562], [0.924, 1.578, 5.435], [7.606, 2.42, 8.172], [9.434, 7.773, 8.08], [8.337, 8.736, 5.762], [10.367, 7.904, 9.416], [4.711, 6.505, 7.411], [1.926, 0.477, 17.798], [7.852, 10.403, 7.676], [2.677, 3.378, 10.444], [9.651, 4.77, 6.306], [9.295, 4.494, 7.879], [9.804, 7.752, 10.963], [6.132, 10.405, 5.718], [3.072, 6.178, 5.476], [9.289, 3.938, 12.802], [4.128, 8.732, 5.946], [7.008, 7.414, 7.496], [8.808, 6.131, 5.972], [6.715, 4.896, 8.26], [2.352, 7.602, 7.542], [8.121, 10.445, 13.977], [8.712, 0.802, 5.32], [1.691, 7.757, 12.147], [2.51, 1.845, 7.631], [9.198, 0.81, 9.766], [6.908, 7.108, 15.025], [0.135, 2.744, 10.887], [8.657, 1.827, 23.606], [3.341, 7.124, 19.549], [8.43, 0.096, 19.503], [4.34, 5.392, 16.305], [7.134, 10.407, 17.953], [8.627, 3.578, 21.652], [7.279, 8.745, 19.887], [9.996, 7.283, 17.803], [0.972, 8.813, 23.68], [7.408, 2.01, 19.423], [4.61, 7.264, 17.989], [1.745, 3.713, 18.087], [4.782, 5.316, 22.136], [8.661, 8.82, 23.616], [8.624, 0.067, 21.66], [1.974, 8.687, 16.582], [5.901, 3.569, 21.84], [3.411, 1.82, 23.618], [8.63, 7.078, 21.65], [6.446, 3.396, 16.473], [0.657, 7.072, 21.85], [3.315, 3.409, 19.513], [9.545, 5.367, 16.035], [9.837, 5.419, 19.884], [3.413, 8.811, 23.606], [7.371, 7.069, 23.232], [9.75, 3.469, 17.985], [10.037, 5.324, 22.137], [4.333, 3.125, 14.78], [4.761, 2.255, 11.693], [7.366, 3.573, 23.232], [3.378, 7.049, 21.658], [8.555, 7.136, 19.384], [3.166, 0.112, 19.573], [10.037, 8.819, 22.149], [3.372, 0.072, 21.661], [3.372, 3.56, 21.652], [3.411, 5.307, 23.612], [10.038, 1.821, 22.144], [0.97, 1.822, 23.674], [0.968, 5.321, 23.67], [7.369, 0.071, 23.24], [5.948, 8.826, 18.387], [9.913, 0.226, 18.082], [0.649, 3.571, 21.854], [2.122, 0.067, 23.25], [6.222, 8.817, 23.664], [0.65, 0.068, 21.866], [8.484, 3.7, 19.534], [3.156, 7.072, 16.275], [6.216, 5.32, 23.661], [2.0, 1.847, 19.92], [8.658, 5.328, 23.603], [0.345, 5.301, 17.595], [3.087, 3.854, 16.146], [7.377, 5.228, 18.898], [9.83, 1.823, 20.067], [2.121, 7.063, 23.243], [0.616, 9.064, 18.022], [4.555, 8.827, 20.053], [4.78, 1.821, 22.142], [2.03, 8.896, 19.484], [6.218, 1.826, 23.665], [4.6, 8.669, 15.811], [9.802, 8.835, 19.882], [4.789, 8.815, 22.139], [0.569, 1.927, 18.483], [5.896, 0.07, 21.856], [2.027, 6.473, 18.232], [2.121, 3.567, 23.241], [5.903, 7.065, 21.841], [4.131, 5.25, 19.957], [1.884, 1.952, 12.527], [4.052, 2.926, 17.694], [0.75, 0.8, 9.434], [2.962, 6.984, 14.318], [6.374, 5.63, 16.849], [2.7, 0.561, 14.327], [10.026, 6.924, 13.614], [8.894, 7.354, 15.666], [0.026, 1.049, 14.35], [0.127, 4.882, 14.097], [3.804, 0.54, 12.262], [4.52, 10.397, 18.106], [1.522, 2.945, 15.058], [7.391, 7.488, 17.643], [1.666, 5.408, 15.978], [5.86, 1.696, 17.975], [4.574, 1.82, 19.986], [3.437, 10.377, 16.205], [5.862, 8.788, 14.172], [9.814, 9.266, 15.61]]}, "structure_after_r2SCAN": {"cell_angstrom": [10.5, 10.5, 29.0], "elements": "Si Si Si O Si O Si O O O O Si Si Si Si O O Si O Si Si O O Si O Si O O Si O O Si O Si O Si Si O Si Si Si O O O O O O O O Si O O O O Si O O O O O O O O O O O O O O O O O O Hf Hf O O O O O O O O O Hf O O O O O O O O Hf O O O Hf O Hf O O Hf O Hf Hf Hf O O O Hf O O Hf Hf O O Hf O O Hf Hf O O O Hf Hf O O Hf Hf O Hf O O O O Hf Hf O O Hf O O O O Tm O Tm O O Tm O Tm Tm O O O O Tm O Tm Tm O", "tags": "10111100011101110101110110100110100001000111000001010100100100000101011121111211211122212221211122121122112222222211222211212111121121211212122111111111111111111111", "positions_angstrom": [[3.137, 7.76, 12.689], [4.583, 10.281, 6.245], [4.542, 6.239, 10.549], [5.993, 0.31, 12.734], [9.784, 10.404, 14.144], [8.258, 3.929, 10.223], [7.96, 3.932, 8.631], [3.571, 0.845, 5.487], [2.392, 4.998, 7.749], [5.396, 1.385, 15.677], [5.763, 6.97, 9.761], [0.104, 8.133, 12.295], [2.43, 1.911, 6.004], [5.793, 2.833, 15.024], [4.325, 3.28, 10.415], [2.95, 0.749, 9.988], [4.439, 0.126, 7.848], [1.522, 3.524, 11.438], [9.932, 1.533, 7.504], [9.069, 3.217, 11.448], [7.286, 1.262, 13.017], [4.279, 6.772, 12.036], [4.771, 2.489, 9.026], [1.523, 1.908, 13.964], [5.01, 4.714, 10.506], [3.667, 1.329, 8.65], [0.698, 6.543, 9.27], [2.744, 3.464, 5.576], [8.448, 7.494, 6.802], [10.385, 9.673, 12.811], [6.88, 2.57, 13.868], [3.612, 7.319, 6.532], [1.517, 4.816, 12.326], [7.721, 10.218, 6.064], [0.664, 5.128, 5.884], [2.115, 6.365, 8.581], [6.062, 6.389, 8.271], [8.26, 1.853, 11.872], [2.249, 4.91, 6.124], [8.604, 1.15, 8.357], [9.87, 1.815, 5.9], [3.172, 6.466, 9.774], [4.02, 9.124, 12.728], [0.714, 9.342, 9.22], [9.361, 3.34, 5.562], [0.924, 1.578, 5.435], [7.606, 2.42, 8.172], [9.434, 7.773, 8.08], [8.337, 8.736, 5.762], [10.396, 7.97, 9.368], [4.711, 6.505, 7.411], [2.01, 0.835, 17.573], [7.852, 10.403, 7.676], [2.674, 3.487, 10.294], [9.651, 4.77, 6.306], [9.295, 4.494, 7.879], [9.782, 7.922, 10.898], [6.132, 10.405, 5.718], [3.072, 6.178, 5.476], [9.362, 4.086, 12.743], [4.128, 8.732, 5.946], [7.008, 7.414, 7.496], [8.808, 6.131, 5.972], [6.715, 4.896, 8.26], [2.352, 7.602, 7.542], [8.167, 10.636, 13.906], [8.712, 0.802, 5.32], [1.706, 7.978, 11.953], [2.51, 1.845, 7.631], [9.212, 0.809, 9.757], [6.97, 7.285, 14.866], [0.119, 2.932, 10.743], [8.73, 2.201, 23.386], [3.428, 7.488, 19.33], [8.514, 0.465, 19.281], [4.39, 5.708, 16.11], [7.218, 10.754, 17.746], [8.7, 3.952, 21.431], [7.364, 9.099, 19.687], [10.086, 7.626, 17.607], [1.045, 9.187, 23.459], [7.494, 2.37, 19.207], [4.698, 7.615, 17.779], [1.821, 4.081, 17.936], [4.854, 5.689, 21.915], [8.733, 9.193, 23.395], [8.697, 0.44, 21.439], [2.068, 9.013, 16.397], [5.974, 3.942, 21.619], [3.484, 2.194, 23.398], [8.703, 7.451, 21.43], [6.497, 3.709, 16.241], [0.73, 7.445, 21.63], [3.393, 3.768, 19.303], [9.597, 5.678, 15.888], [9.921, 5.776, 19.677], [3.485, 9.184, 23.386], [7.444, 7.442, 23.012], [9.833, 3.809, 17.785], [10.11, 5.697, 21.917], [4.385, 3.482, 14.553], [4.747, 2.427, 11.663], [7.438, 3.947, 23.012], [3.451, 7.423, 21.438], [8.642, 7.499, 19.174], [3.243, 0.466, 19.355], [10.11, 9.192, 21.928], [3.444, 0.446, 21.441], [3.445, 3.933, 21.432], [3.483, 5.68, 23.392], [10.11, 2.195, 21.924], [1.043, 2.195, 23.454], [1.04, 5.695, 23.45], [7.441, 0.444, 23.02], [6.044, 9.172, 18.188], [9.987, 0.603, 17.869], [0.722, 3.945, 21.633], [2.195, 0.44, 23.029], [6.294, 9.19, 23.443], [0.723, 0.442, 21.646], [8.562, 4.051, 19.32], [3.193, 7.373, 16.098], [6.289, 5.693, 23.441], [2.085, 2.195, 19.717], [8.73, 5.701, 23.382], [0.411, 5.636, 17.431], [3.155, 4.166, 15.947], [7.463, 5.584, 18.7], [9.914, 2.189, 19.856], [2.193, 7.436, 23.022], [0.678, 9.432, 17.78], [4.641, 9.189, 19.843], [4.853, 2.194, 21.921], [2.118, 9.258, 19.237], [6.291, 2.2, 23.444], [4.66, 8.92, 15.556], [9.887, 9.207, 19.657], [4.861, 9.188, 21.919], [0.662, 2.284, 18.283], [5.969, 0.444, 21.635], [2.115, 6.807, 18.036], [2.194, 3.941, 23.02], [5.976, 7.439, 21.621], [4.219, 5.613, 19.745], [1.853, 2.169, 12.37], [4.105, 3.246, 17.483], [0.754, 0.866, 9.423], [2.88, 7.232, 14.158], [6.427, 5.953, 16.645], [2.706, 0.834, 14.18], [10.092, 7.186, 13.514], [8.954, 7.649, 15.524], [0.037, 1.332, 14.213], [0.201, 5.13, 13.978], [3.786, 0.708, 12.163], [4.611, 10.729, 17.904], [1.565, 3.231, 14.887], [7.483, 7.836, 17.435], [1.712, 5.692, 15.809], [5.934, 2.045, 17.763], [4.664, 2.188, 19.766], [3.537, 10.665, 16.018], [5.897, 8.89, 13.9], [9.951, 9.548, 15.491]]}, "notes_on_the_results": {"known_limit": "Where our DFT code holds a lanthanide's 4f shell in the core, it uses pslibrary's PAW files with an added f projector. That projector was set by agreement with VASP, so a repeat in VASP isn't wholly independent. "}, "run_times": ["melt and quench of 2 cells with the learned potential PET-MAD, 64 runs (164 atoms): 2,026 to 4,630 s each on 4 vCPUs (AMD EPYC, Intel Xeon).", "r²SCAN relaxation in our DFT code, 127 runs (164 atoms): 117 to 1,345 s each on 16 vCPUs (AMD EPYC, Intel Xeon).", "HSE06 single point in our DFT code, 4 runs (164 atoms): 503 to 930 s each on 16 vCPUs (AMD EPYC, Intel Xeon)."]}